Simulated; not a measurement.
{"formula": "LiNiGa", "space_group": "P6_3/mmc", "property": "plasma frequency and Fermi velocity", "method": {"name": "r²SCAN", "program": "The DFT code and BoltzTraP2 26.3.1", "known_error": "In our tests on 28 metals, its plasma frequencies missed the measured ones by 13% in the median and were mostly too high, most of all in the magnets Fe and FeSn, at 1.7 and 2.6 times the measured."}, "notes": ["BoltzTraP2 interpolated the bands from 240 irreducible k-points. The sums over the Fermi surface are at 300 K, without spin–orbit coupling. The plasma frequency is Drude's, unscreened. All electrons are taken to have one mean free path λ, which isn't calculated. Correlations that make electrons heavier are left out."], "caution": "The crystal's structure or ground state is in some doubt; see the notes after the results.", "structure": {"cell": {"a": 4.195, "c": 4.913}, "sites": [["Li", "2a", 0, 0, 0], ["Ni", "2c", "1/3", "2/3", 0.25], ["Ga", "2d", "1/3", "2/3", 0.75]], "relaxed_in": "r²SCAN", "starting_structure": "a calculated one from the Alexandria database"}, "values": {"plasma_frequency_eV": 6.6, "rms_fermi_velocity_1e5_m_per_s": 6.28, "resistivity_times_mean_free_path_1e-16_ohm_m2": 7.72, "lowest_plasma_frequency_eV": 6.51, "highest_plasma_frequency_eV": 6.79, "resistivity_times_mean_free_path_along_best_axis_1e-16_ohm_m2": 6.45, "resistivity_times_mean_free_path_along_worst_axis_1e-16_ohm_m2": 8.56}, "ground_state": {"method": "r²SCAN", "program": "dft", "energy_above_hull_meV_per_atom": 44, "magnetic_order": "none"}, "notes_on_the_results": {"notes": ["The plasma frequency is 6.51 eV in the ab plane and 6.79 along c, with a root mean square of 6.60. On their own k-mesh, these sums have 0.53 states per eV and atom at the Fermi level.", "The resistivity times λ is 8.56 × 10⁻¹⁶ Ω m² in the ab plane and 6.45 along c, with a harmonic mean of 7.72.", "The remaining notes are on the crystal's structure and ground state.", "Another structure of this formula, one built by analogy with a form of LiMgNi₂Ga₂, in space group P-3m1, lies 38 meV per atom below the crystal."]}, "run_times": {"this_property": ["r²SCAN single point with band energies, 3 runs (6 atoms, 800 k-points): from 5 s (bands at 96 k-points) to 8 s (bands at 320 k-points) on 4 vCPUs (AMD EPYC), summing to 18 s.", "BoltzTraP2, band interpolation and Boltzmann transport, 2 runs (6 atoms, 4 bands): 9 s (240 irreducible k-points) and 11 s (96 irreducible k-points) on 4 vCPUs (AMD EPYC).", "Together these used 2.5 vCPU-minutes."]}}